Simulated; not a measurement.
{"formula": "C12H8Cu3N14O6", "space_group": "P-1", "property": "Bader charges", "method": {"name": "r²SCAN+rVV10, with Bader's analysis of the density", "program": "our DFT code", "known_error": "In our tests on over 100 crystals, our DFT code's and VASP's mean charges of an element differed by 0.01 e in the median, and by about 0.3 e at most, in perchlorates, where our DFT code's match a calculation with all the electrons."}, "notes": ["Sites are numbered by element in the order of the structure's list, and are given only where an element's atoms differ by 0.05 e or more.", "A Bader charge is not an oxidation state: in a salt it's usually smaller, and in an alloy it also counts how the atoms share the space.", "Our own script averages the atoms' charges, and gives any maximum of the density on a bond between two like atoms of a non-metal or metalloid to those atoms.", "The remaining notes are on the crystal's structure and ground state.", "r²SCAN makes azides too stable beside N₂. So an azide can seem stable though the real one would release energy by giving off N₂.", "Without a U, the gap in r²SCAN+rVV10 of a compound with moments on an open d shell can be several times too narrow.", "r²SCAN+rVV10 can choose the wrong magnetic order, or give one to a crystal that really has none."], "caution": "The crystal's structure or ground state is in some doubt; see the notes after the results.", "values": {"mean_charges_e": {"Cu": 1.17, "C": 0.45, "O": -1.03, "N": -0.27, "H": 0.14}, "charges_of_unlike_sites_e": {"Cu1": 1.13, "Cu2": 1.19, "C1": 1.77, "C2": 0.01, "C3": 0.42, "C4": 0.01, "C5": 0.03, "C6": 0.44, "O1": -1.22, "O2": -1.24, "O3": -0.63, "N1": 0.04, "N2": -0.2, "N3": -0.41, "N4": -0.73, "N5": -0.42, "N6": -0.19, "N7": 0.03, "H1": 0.1, "H2": 0.13, "H3": 0.14, "H4": 0.18}, "mean_basin_volumes_Å3": {"Cu": 9.9, "C": 9.7, "O": 15.1, "N": 13.0, "H": 6.0}}, "structure": {"cell": {"a": 5.18, "b": 10.263, "c": 10.386, "alpha": 115.98, "beta": 102.43, "gamma": 93.64}, "sites": [["Cu", "1a", 0, 0, 0], ["Cu", "2i", 0.4866, 0.8026, 0.9033], ["C", "2i", 0.0583, 0.344, 0.2589], ["C", "2i", 0.031, 0.2593, 0.5378], ["C", "2i", 0.0478, 0.5143, 0.7053], ["C", "2i", 0.0816, 0.6142, 0.4228], ["C", "2i", 0.2709, 0.2623, 0.6307], ["C", "2i", 0.3916, 0.3898, 0.7593], ["O", "2i", 0.1129, 0.7763, 0.7987], ["O", "2i", 0.3045, 0.3519, 0.2933], ["O", "2i", 0.4058, 0.6287, 0.922], ["N", "2i", 0.035, 0.6868, 0.1095], ["N", "2i", 0.0611, 0.2272, 0.9161], ["N", "2i", 0.1684, 0.1349, 0.9392], ["N", "2i", 0.2812, 0.5121, 0.7939], ["N", "2i", 0.371, 0.0249, 0.1181], ["N", "2i", 0.4079, 0.028, 0.2387], ["N", "2i", 0.4441, 0.0258, 0.3501], ["H", "2i", 0.0655, 0.8396, 0.5642], ["H", "2i", 0.2691, 0.6107, 0.491], ["H", "2i", 0.3668, 0.1667, 0.6047], ["H", "2i", 0.4259, 0.5984, 0.1598]], "relaxed_in": "r²SCAN+rVV10", "starting_structure": "a measured one from the Crystallography Open Database"}, "ground_state": {"method": "r²SCAN+rVV10", "program": "our DFT code", "energy_above_hull_meV_per_atom": 440, "magnetic_order": "ferromagnetic", "kind_of_order_is_decided_in_this_method": false}, "notes_on_the_results": {"notes": ["The basins leave out 2% of the cell, where the density is under 0.001 electrons per bohr³.", "The remaining notes are on the crystal's structure and ground state.", "Its volume ends 6% smaller than in the measured structure from which it began. The calculation leaves out thermal and zero-point expansion.", "The magnetic order is undecided, since the lowest states are too close to rank with confidence.", "The gap depends on the order: in r²SCAN+rVV10 and on the same k-points, another state, with opposed spins and no net moment, has a gap that is 0.06 eV wider."]}, "run_times": {"this_property": ["Our DFT code, r²SCAN+rVV10 single point with Bader charges (43 atoms, 96 k-points, spin-polarised): 1.9 min on 16 vCPUs (Intel Xeon)."]}}